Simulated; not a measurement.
{"material": "amorphous Al₆₁Si₂₃Y₁₆ oxide", "nominal_atomic_percent": {"Al": 23.33, "O": 61.76, "Si": 8.8, "Y": 6.12}, "how_its_cells_were_made": "The learned potential PET-MAD-S 1.6 cooled 6 melts of about 102 atoms (starting temperature 3800 to 4100 K) at 83 to 91 K/ps, with its pressure corrected to DFT's, to 45% of their starting temperature, and then to 300 K in a few ps. VASP, in r²SCAN+rVV10 without spin, then relaxed each glass's atoms and volume at 0 K. Springs kept the hot anions from pairing. So fast a quench leaves more disorder than a real glass has, and the composition may really crystallise or unmix.", "cell": "Number 1 of 6. One cell's values scatter about the glass's.", "atoms_in_the_cell": {"Al": 24, "O": 63, "Si": 9, "Y": 6}, "structure": {"method": "A learned potential's quench, last relaxed in r²SCAN+rVV10 by our DFT code.", "cubic_cell_side_angstrom": 10.819, "positions_angstrom": {"Al": [[5.13, 8.55, 9.22], [2.16, 10.09, 9.95], [1.1, 3.48, 0.68], [9.48, 3.8, 4.89], [7.12, 1.56, 2.47], [2.17, 7.6, 3.5], [3.29, 7.82, 0.6], [7.3, 1.14, 8.52], [6.31, 8.57, 6.76], [3.6, 2.54, 3.54], [9.2, 3.64, 1.78], [5.89, 7.37, 1.12], [6.82, 3.98, 9.41], [9.45, 3.58, 9.42], [4.76, 6.19, 4.33], [10.0, 6.17, 3.79], [6.42, 3.61, 4.32], [8.99, 8.27, 2.13], [7.21, 6.89, 4.67], [2.67, 0.86, 1.43], [10.01, 10.2, 4.75], [3.2, 5.2, 1.87], [4.56, 5.52, 9.71], [0.82, 7.82, 6.08]], "O": [[5.57, 7.03, 10.14], [10.77, 9.33, 6.05], [9.53, 9.57, 3.23], [5.46, 4.44, 8.42], [7.94, 2.61, 9.29], [7.92, 4.68, 1.25], [6.32, 3.21, 2.54], [10.59, 2.73, 5.62], [6.71, 0.88, 4.03], [3.77, 0.6, 0.08], [4.79, 3.15, 4.74], [2.12, 2.95, 7.54], [0.64, 6.85, 10.31], [4.14, 5.75, 5.94], [2.08, 0.45, 8.66], [5.61, 5.81, 2.02], [5.87, 1.17, 9.49], [8.76, 0.11, 5.71], [9.59, 9.39, 0.77], [5.7, 4.24, 10.81], [1.29, 1.98, 1.51], [8.79, 1.92, 2.04], [3.36, 5.9, 8.41], [1.35, 5.11, 1.47], [3.26, 6.17, 3.37], [0.24, 7.12, 7.61], [6.34, 5.34, 4.51], [9.24, 7.74, 9.13], [9.55, 5.49, 5.45], [2.15, 2.64, 4.49], [1.37, 0.85, 6.3], [4.53, 8.33, 1.72], [10.69, 2.15, 8.85], [3.66, 0.88, 2.89], [6.23, 9.92, 5.64], [3.5, 6.04, 0.34], [6.62, 9.12, 8.36], [2.89, 9.04, 3.98], [7.92, 3.12, 4.89], [10.67, 4.51, 8.39], [6.22, 0.66, 1.32], [1.83, 7.63, 1.68], [3.32, 8.71, 9.88], [0.65, 9.28, 9.17], [7.44, 8.05, 1.3], [6.86, 1.41, 6.85], [8.54, 7.18, 3.63], [7.47, 7.31, 6.35], [2.47, 7.68, 6.42], [10.21, 6.83, 1.95], [0.67, 7.1, 4.38], [8.65, 0.07, 8.87], [5.7, 9.62, 10.55], [0.25, 0.66, 4.01], [4.01, 1.42, 6.9], [1.62, 10.35, 0.81], [1.88, 3.61, 9.97], [4.77, 7.89, 7.49], [10.17, 3.64, 0.31], [5.64, 7.72, 4.34], [9.92, 4.39, 3.22], [8.23, 4.98, 9.15], [3.57, 3.57, 2.14]], "Si": [[0.7, 6.58, 1.06], [0.04, 7.78, 9.1], [2.53, 1.3, 7.37], [7.17, 0.47, 5.57], [0.99, 3.37, 8.66], [6.36, 4.48, 1.47], [0.91, 1.79, 5.0], [5.37, 0.38, 10.79], [3.6, 6.8, 7.1]], "Y": [[9.02, 6.13, 7.53], [10.47, 0.25, 1.78], [10.49, 0.09, 7.83], [7.97, 9.19, 10.15], [4.78, 9.75, 3.6], [4.23, 3.61, 6.84]]}}, "density": {"method": "The volume that VASP's r²SCAN+rVV10 gave after the learned potential's quench.", "known_error": "It was 4% from the measured density (root mean square) in 45 oxide glasses and dense films.", "g_per_cm3": 3.2}, "thermal_conductivity": {"method": "Calculated by the harmonic theory of Allen and Feldman, in r²SCAN+rVV10 without spin, by our plane-wave PAW DFT code. That relaxed the cell's atoms again at its volume, to 0.003 eV/Å, and found its force constants by perturbation theory, at 500 eV and Γ. They were interpolated to 4×4×4 wavevectors, with the long-ranged forces of the Born charges. A mode's diffusivity sums its couplings to the others by the heat flux, and we gave that sum's delta function a Gaussian's standard deviation of 1.4 meV, which is four spacings of the lower half of the modes. The modes have Bose–Einstein statistics, and the structure is frozen at every temperature. Anharmonicity, the long free paths of sound waves, any electrons' heat and a film's interfaces are left out.", "known_error": "It usually reads low, and it failed its check on films. For about 55 bulk oxide glasses at room temperature, it gave a median 0.8 of the measured value, and 0.65 to 1.1 for eight in ten. About a quarter of those were measured as diffusivities, which we multiplied by our own heat capacities. For 19 oxide and nitride films the median was 0.8 too, but that range was 0.5 to 1.6, and it predicted the changes between one laboratory's films no better than assuming none. In–Zn and In–Ga–Zn oxides read 0.45 to 0.75, and no oxide of Hf or Zr could be checked. Other temperatures are nearly unchecked, and the cold values can be much lower still, as Si₃N₄'s was at 100 K.", "at_300_k_w_per_m_k": 1.05, "along_x_y_and_z_at_300_k_w_per_m_k": [1.06, 0.969, 1.12], "by_temperature_w_per_m_k": {"100 K": 0.477, "150 K": 0.692, "200 K": 0.849, "250 K": 0.965, "300 K": 1.05, "400 K": 1.16, "500 K": 1.23, "600 K": 1.27}}, "dielectric_response": {"method": "Perturbation theory in r²SCAN+rVV10 by our DFT code, on a shifted 2×2×2 mesh, with the ions' part from the harmonic modes at Γ. One soft mode can dominate that part in a cell.", "known_error": "These weren't themselves checked against measurements. In 356 oxide cells both constants were a median 2% above those of a method in VASP, whose static constant erred by about 25% against measured oxides. That one was 1.6 to 1.8 times too high for five of nine films with much La or Zr, and only 0.4 to 0.6 of the four highest measured constants, those of Nb₂O₅, SrTa₂O₆, LaLuO₃ and a bismuth borate.", "electronic_dielectric_constant": 2.76, "static_dielectric_constant": 8.57, "mean_born_charges_e": {"Al": 2.72, "O": -1.83, "Si": 3.15, "Y": 3.59}}, "run_times": ["r²SCAN+rVV10 relaxation, perturbation theory with a field and Allen–Feldman sums in our DFT code (102 atoms): 415 s on 16 vCPUs (AMD EPYC)."]}